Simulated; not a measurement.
{"material": "amorphous Ge₂₁Si₁₈S₆₁", "nominal_atomic_percent": {"Ge": 21.0, "S": 61.0, "Si": 18.0}, "how_its_cells_were_made": "A learned potential (a NEP) cooled 6 melts of about 100 atoms (starting temperature 1200 K) at 0.7 K/ps, under 0.3 GPa, and another, PET-MAD, annealed them. VASP, in r²SCAN+rVV10 without spin, then relaxed each glass's atoms and volume at 0 K. The melts were cooled under a load, which was chosen to bring six trial glasses near their measured densities. So fast a quench leaves more disorder than a real glass has, and the composition may really crystallise or unmix.", "cell": "Number 6 of 6. One cell's values scatter about the glass's.", "atoms_in_the_cell": {"Ge": 21, "S": 61, "Si": 18}, "structure": {"method": "A learned potential's quench, last relaxed in r²SCAN+rVV10 by our DFT code.", "cubic_cell_side_angstrom": 13.539, "positions_angstrom": {"Ge": [[2.99, 13.0, 12.03], [5.16, 0.33, 4.36], [1.61, 0.23, 0.73], [4.44, 6.36, 9.87], [4.69, 11.49, 7.34], [9.69, 2.52, 4.59], [5.58, 11.88, 1.53], [6.51, 9.43, 7.04], [10.22, 6.74, 8.24], [3.61, 10.78, 2.79], [3.69, 2.02, 3.17], [1.88, 7.59, 5.51], [8.05, 9.47, 0.04], [6.97, 6.41, 7.08], [11.7, 10.37, 5.32], [1.24, 13.34, 3.25], [11.81, 8.57, 7.22], [0.86, 3.28, 12.56], [4.89, 3.46, 6.72], [12.83, 12.62, 4.77], [0.82, 4.56, 1.83]], "S": [[1.12, 9.85, 5.35], [8.57, 3.81, 12.23], [2.19, 2.04, 11.17], [6.82, 8.3, 12.15], [13.07, 6.82, 6.46], [0.94, 2.93, 8.0], [3.71, 1.07, 1.09], [11.51, 0.79, 3.81], [1.77, 11.43, 10.92], [7.84, 2.78, 8.92], [7.93, 13.24, 7.47], [12.58, 4.1, 4.43], [5.24, 4.89, 13.09], [10.28, 9.36, 10.85], [3.06, 12.39, 4.36], [12.28, 5.39, 1.08], [7.71, 7.95, 5.68], [2.16, 6.08, 9.32], [6.53, 6.37, 2.55], [12.73, 3.47, 11.1], [3.82, 4.33, 2.94], [3.94, 8.02, 0.71], [8.23, 9.96, 8.53], [4.46, 3.61, 8.94], [4.87, 11.19, 12.91], [10.28, 4.94, 6.93], [4.41, 8.96, 4.0], [2.93, 10.04, 7.9], [13.01, 8.3, 12.35], [10.01, 0.69, 0.63], [12.01, 9.43, 3.27], [9.94, 8.47, 0.63], [1.53, 10.41, 1.9], [6.72, 2.97, 1.67], [9.63, 11.54, 2.4], [8.14, 6.48, 9.01], [9.41, 0.58, 10.7], [6.77, 4.44, 6.01], [6.2, 1.6, 11.93], [13.12, 0.24, 9.92], [13.2, 9.12, 8.92], [0.15, 13.42, 6.67], [10.43, 6.53, 3.88], [11.5, 6.21, 9.99], [3.63, 8.63, 10.97], [11.03, 11.72, 8.51], [3.04, 4.6, 6.14], [6.89, 9.72, 2.01], [9.81, 3.43, 2.44], [0.16, 2.07, 0.75], [10.84, 1.62, 7.59], [11.86, 11.41, 13.24], [1.28, 7.22, 3.27], [9.48, 11.01, 5.39], [5.15, 11.71, 9.64], [8.33, 11.49, 12.7], [5.09, 7.47, 7.71], [1.78, 5.09, 13.24], [4.96, 1.28, 6.5], [8.19, 0.83, 3.83], [1.61, 1.89, 4.04]], "Si": [[9.18, 11.5, 7.44], [9.98, 12.13, 0.39], [8.03, 2.19, 10.97], [0.59, 9.21, 3.41], [2.55, 4.35, 8.22], [11.58, 5.67, 5.42], [5.47, 4.68, 1.67], [11.28, 4.85, 2.82], [0.43, 2.2, 9.93], [5.39, 8.14, 2.27], [9.76, 0.09, 2.7], [3.4, 10.57, 9.87], [12.1, 13.53, 8.07], [6.68, 3.32, 13.11], [11.24, 9.43, 12.73], [4.89, 9.08, 12.65], [9.06, 1.06, 8.65], [12.04, 8.2, 10.44]]}}, "density": {"method": "The volume that VASP's r²SCAN+rVV10 gave after the learned potential's quench.", "known_error": "It was about 4% under the measured density in 32 chalcogenide glasses and films.", "g_per_cm3": 2.67}, "thermal_conductivity": {"method": "Calculated by the harmonic theory of Allen and Feldman, in r²SCAN+rVV10 without spin, by our plane-wave PAW DFT code. That relaxed the cell's atoms again at its volume, to 0.003 eV/Å, and found its force constants by perturbation theory, at 300 eV and Γ. They were interpolated to 4×4×4 wavevectors, with the long-ranged forces of the Born charges. A mode's diffusivity sums its couplings to the others by the heat flux, and we gave that sum's delta function a Gaussian's standard deviation of 0.7 meV, which is four spacings of the lower half of the modes. The modes have Bose–Einstein statistics, and the structure is frozen at every temperature. Anharmonicity, the long free paths of sound waves, any electrons' heat and a film's interfaces are left out.", "known_error": "It usually reads low, and it failed its check on changes. For about 35 chalcogenide glasses and films at room temperature, it gave a median of about 0.75 of the measured value, and 0.6 to 1.15 for eight in ten. Most bulk selenides read about 0.7, as did Ge₂Sb₂Te₅, the best-measured film, while one laboratory's films and two Te-rich glasses mostly read high. It followed the changes among bulk Ge–Ga–Se glasses, but among like tellurides it did worse than assuming none. Other temperatures are unchecked, and many such glasses soften or crystallise below 600 K.", "at_300_k_w_per_m_k": 0.255, "along_x_y_and_z_at_300_k_w_per_m_k": [0.213, 0.275, 0.276], "by_temperature_w_per_m_k": {"100 K": 0.201, "150 K": 0.227, "200 K": 0.241, "250 K": 0.249, "300 K": 0.255, "400 K": 0.261, "500 K": 0.264, "600 K": 0.265}}, "dielectric_response": {"method": "Perturbation theory in r²SCAN+rVV10 by our DFT code, on one shifted k-point, with the ions' part from the harmonic modes at Γ. One soft mode can dominate that part in a cell.", "known_error": "These weren't checked against measurements, and defect levels in a quenched cell's gap can inflate them. In 99 chalcogenide cells the electronic constant was a median 6% above that of a method in VASP, and the static one 9%.", "electronic_dielectric_constant": 5.58, "static_dielectric_constant": 9.22, "mean_born_charges_e": {"Ge": 2.16, "S": -1.49, "Si": 2.54}}, "run_times": ["r²SCAN+rVV10 relaxation, perturbation theory with a field and Allen–Feldman sums in our DFT code (100 atoms): 479 s on 16 vCPUs (AMD EPYC)."]}